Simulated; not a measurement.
{"formula": "La12Co5Pd", "space_group": "C2/m", "property": "a calculation that gave no result", "of": {"calculation": "the spins' linear response", "settings": {"transition": "Curie", "functional": "r2SCAN"}}, "method": {"name": "the spins' linear response, for the crystal as relaxed in r²SCAN+rVV10", "program": "dft"}, "notes": ["The remaining notes are on the crystal's structure and ground state.", "r²SCAN puts the magnetic metals Cr, Fe and Co too low in energy beside many of their compounds, so one that has been made can seem unstable, most of all where that element is among its competing phases."], "caution": "The crystal's structure or ground state is in some doubt; see the notes after the results.", "structure": {"cell": {"a": 7.082, "b": 12.27, "c": 12.79, "beta": 100.42}, "sites": [["La", "4i", 0.108, 0, 0.3792], ["La", "4i", 0.3013, 0, 0.8856], ["La", "8j", 0.1382, 0.3235, 0.3796], ["La", "8j", 0.2029, 0.1651, 0.1121], ["Co", "2a", 0, 0, 0], ["Co", "4g", 0, 0.3341, 0], ["Co", "4h", 0, 0.1668, 0.5], ["Pd", "2d", 0, 0.5, 0.5]], "relaxed_in": "r²SCAN+rVV10", "starting_structure": "a calculated one from the Alexandria database"}, "ground_state": {"method": "r²SCAN+rVV10", "program": "dft", "energy_above_hull_meV_per_atom": 121, "magnetic_order": "ferromagnetic", "kind_of_order_is_decided_in_this_method": false}, "notes_on_the_results": {"notes": ["The calculation in r²SCAN gave no ordering temperature. The response couldn't be completed, as happens where a moment dies on the finer mesh or the state is unstable, so there are no values.", "The remaining notes are on the crystal's structure and ground state.", "The magnetic order is undecided, since a rougher run with opposed spins, which are slight within the atomic spheres, ended near or below parallel spins and wasn't followed up. DFT often gives a metal weak moments that the real one lacks, so this one's may not be real."]}, "run_times": {"this_calculation": ["r²SCAN single point (18 atoms, 32 k-points, spin-polarised, light settings): 46 s on 16 vCPUs (Intel Xeon).", "r²SCAN single point with exchange couplings, stopped by an error (18 atoms, 196 k-points, spin-polarised): 9.3 min on 32 vCPUs (Intel Xeon).", "Together these used 5.2 vCPU-hours."]}}